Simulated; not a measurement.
{"formula": "Pr2MgNi2", "space_group": "P4/mbm", "property": "optical response and colour of a metal", "method": {"name": "r²SCAN", "program": "our DFT code", "known_error": "In our tests on 21 metals, its reflectance near 633 nm missed the measured one by 4 percentage points in the median, but by 19 to 28 in copper, TiN and AuAl₂, and in an earlier test by 38 in VN."}, "notes": ["The spectrum is that of independent particles, without local fields or spin–orbit coupling. The free electrons' damping isn't calculated, but taken as 0.1 eV. The transitions between bands are smeared by 0.1 eV, and their lifetimes, which would smooth peaks and dips, are left out.", "A reflectance is a flat surface's at normal incidence, and the colour is that of its mirror reflection in daylight. They and ε are means over polarisations. The film is free-standing and has that mean ε, and the sunlight is AM1.5G. The sphere is far smaller than the wavelength, and a value for a range is a mean over photon energy.", "The 4f electrons of Pr are held in the core, so every transition from or to them is missing.", "The lowest plasmon is taken as the first energy at which ε₁ rises through zero with an ε₂ under 2, or under 5 if that zero is sharp. The strongest peak of energy loss can lie far higher. Over 8 eV ε₁ often grazes zero, so the plasmon can be many eV wide, and another zero could have counted. Its energy hasn't been tested against measurement.", "The remaining notes are on the crystal's structure and ground state.", "Pr is calculated as trivalent, with its 4f electrons held in the core, so their moment and levels are left out. Its PAW file is pslibrary's, regenerated with an added f projector that was set by agreement with VASP."], "structure": {"cell": {"a": 7.547, "c": 3.893}, "sites": [["Pr", "4g", 0.1764, 0.6764, 0], ["Mg", "2b", 0, 0, 0.5], ["Ni", "4h", 0.3845, 0.8845, 0.5]], "relaxed_in": "r²SCAN", "starting_structure": "a calculated one from the Materials Project"}, "values": {"unscreened_plasma_energy_of_free_electrons_eV": 3.26, "least_unscreened_plasma_energy_over_polarisations_eV": 3.07, "polarisation_of_plasmon_and_onset": "along c", "lowest_plasmon_eV": 12.6, "interband_onset_eV": null, "reflectance_percent": {"450 nm": 61, "550 nm": 63, "633 nm": 60, "650 nm": 60}, "permittivity_at_633_nm": {"ε1": -5.1, "ε2": 23}, "interband_ε2": {"0.5 eV": 85, "0.75 eV": 60, "1 eV": 42, "1.25 eV": 35, "1.5 eV": 30, "2 eV": 22, "3 eV": 11, "5 eV": 4.8}, "plasmonic_quality_−ε1/ε2_at_633_nm": 0.23, "colour_CIELAB": {"L*": 83, "a*": -1, "b*": 1, "C*": 1}, "sunlight_absorbed_by_an_opaque_piece_percent": 36, "daylight_through_a_10_nm_film_percent": 21, "width_of_hyperbolic_range_eV": 0.0, "absorption_of_a_small_sphere_in_water_um2_per_um3": {"400 to 700 nm": 16, "700 to 1350 nm": 4.5}, "mean_interband_ε2_from_800_to_2500_nm": 47}, "ground_state": {"method": "r²SCAN", "program": "our DFT code", "energy_above_hull_meV_per_atom": 0, "magnetic_order_without_4f_moments": "none"}, "notes_on_the_results": {"notes": ["The free electrons' plasma energy is 3.26 eV (3.1 across c and 3.6 along c). The plasmon is given for light polarised along c, where the crystal conducts best. That polarisation's ε₁ first rises through zero at 0.85 eV, but with an ε₂ of 37 that is too damped to count as a plasmon. The lowest zero that is sharp, or has little loss, is the plasmon at 12.60 eV.", "For light polarised along c, the ε₂ of the transitions between bands is already over 1 at 0.3 eV, the lowest energy that is looked at, so no onset is given. A clear window, in which it stays under 1 just above the plasmon, is looked for only where the plasmon lies under 5 eV.", "At 633 nm, depending on the polarisation, it reflects 62% across c and 57% along c, a contrast of 5 points.", "The absorption of a small sphere of it in water has no strong, clear peak between 0.5 and 5 eV, but rises to 104 μm² per μm³ by 5 eV. The sphere's plasmon needs ε₁ near −3.5 and a small ε₂.", "From 0.86 eV to 1.35 eV, ε₁ is negative for one polarisation and positive for another. But to count as hyperbolic it has to be larger in size than ε₂ in both, and no such range is 0.05 eV wide. Within that stretch it comes nearest at 1.08 eV, where ε is −18 + 38i across c and 10 + 37i along c."]}, "run_times": {"this_property": ["Our DFT code, r²SCAN single point with independent-particle optics (10 atoms, 252 k-points, 103 empty bands): 27 min on 4 vCPUs (AMD EPYC)."]}}